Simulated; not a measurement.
{"formula": "Mg4Sn", "space_group": "Imma", "property": "orbital make-up of the electronic states", "method": {"name": "r²SCAN, with Löwdin's projections of the states", "program": "our DFT code", "known_error": "In our tests on 61 crystals, our DFT code and VASP agreed within 0.05 eV on a centre and 1 point on a share nine times in ten, but another choice of orbitals often changes a share by 10 to 60% of itself, and typically moves a centre by 0.1 eV, or by 0.3 for an early metal's d and 0.7 for a metal's p."}, "notes": ["Our DFT code projects the states on free atoms' orbitals, made orthogonal by Löwdin's method, and our own script averages over energy, so counts and shares are approximate.", "A shell's centre is the mean energy of the middle 80% of its filled states, over all its element's atoms, and its marks are the means around their 10% and 90% points. Its count includes its share of the bonds, so a formally empty shell has one too.", "Energies are from the Fermi level, and states are counted down to −17 eV. A shell may have gaps between its marks, so its centre is a mean and needn't be a level. Weight in a distant band can pull a mark far out, and the centre too.", "Densities of states are of both spins, and are converged to about 5%, except beside narrow peaks and in dips. Those at the Fermi level are averaged over about 0.1 eV, so beside a steep edge they take in its tail.", "These states are calculated without spin–orbit coupling, which would split Sn 5p."], "caution": "Some of these results are doubtful; see the notes after them.", "structure": {"cell": {"a": 4.756, "b": 6.149, "c": 15.42}, "sites": [["Mg", "4a", 0, 0, 0], ["Mg", "4e", 0, 0.25, 0.3981], ["Mg", "8h", 0, 0.0075, 0.1953], ["Sn", "4e", 0, 0.25, 0.6122]], "relaxed_in": "r²SCAN", "starting_structure": "a calculated one from the Alexandria database"}, "values": {"filled_shells": {"Sn 5s": {"electrons_per_atom": 1.8, "centre_eV": -7.61, "lower_mark_eV": -9.0, "upper_mark_eV": -3.2}, "Sn 5p": {"electrons_per_atom": 4.2, "centre_eV": -2.98, "lower_mark_eV": -5.2, "upper_mark_eV": -0.9}}, "states_at_the_fermi_level_per_eV_per_atom": 0.36, "mean_states_per_eV_per_atom_in_ranges_from_the_fermi_level": {"−1.5 to 0 eV": 0.34, "−0.3 to 0 eV": 0.34, "0 to 0.3 eV": 0.37, "0 to 1.5 eV": 0.44}, "shares_at_the_fermi_level_percent": {"Sn 5p": 16, "Sn 5s": 2, "the rest": 82}, "states_at_the_fermi_level_per_eV_per_atom_of_its_element": {"Sn 5s": 0.033, "Sn 5p": 0.28}}, "ground_state": {"method": "r²SCAN", "program": "our DFT code", "energy_above_hull_meV_per_atom": 132, "magnetic_order": "none"}, "notes_on_the_results": {"notes": ["Within 1.5 eV of the Fermi level the density of states, per eV and atom and averaged over about 0.1 eV, is highest (0.50) at +1.25 eV. Within 1.5 eV of the Fermi level it is lowest (0.30) at the lower end of that range.", "The rest of the states lies in shells that aren't named, such as most elements' outer s, or in no orbital, as between the atoms. At the Fermi level it is so large that the named shells are a poor description. Most metals' empty p shells aren't projected on, so their neighbours' counts and shares take in part of that weight."]}, "run_times": {"this_property": ["Our DFT code, r²SCAN single point with density of states (10 atoms, 8×8×8 k-mesh, 15×15×15 k-mesh for the density of states): 41 s on 16 vCPUs (AMD EPYC)."]}}